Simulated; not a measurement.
{"formula": "Li2VF4", "space_group": "Imma", "property": "magnetocrystalline anisotropy and orbital moments", "method": {"name": "r²SCAN with spin–orbit coupling, in the projected form, by second variation, without the spins' canting", "program": "dft", "known_error": "On insulators with first-row d³ or high-spin d⁵ ions in our tests, it missed the measured anisotropy by up to 0.35 meV per magnetic atom. On eight of those in the DFT code, second variation missed by up to 0.13 meV, which was half of that crystal's measured value, and gave the wrong sign for one with a tiny anisotropy. r²SCAN has no unique form for spins that can tilt. On 60 random magnets with small cells, in the DFT code but with older PAW data and coarser k-meshes, the spin–orbit part in its multicollinear form, which we trust less, differed from the projected form's by a median of 21%, and had the other sign for 6."}, "notes": ["These values belong to the calculated collinear order, which may well not be the real one, and another order would have others.", "Spin–orbit coupling is added to the collinear state by second variation. In r²SCAN the spin moments within atomic spheres are V ±2.21 μB. This calculation leaves out the U, so its moments and gap differ from the ground state's. Without spin–orbit coupling, and on a rough k-mesh, the gap is about 2.9 eV.", "The anisotropy is for 0 K, and includes the dipolar energy. We haven't tested the orbital moments against measurements.", "The remaining notes are on the crystal's structure and ground state.", "In our tests on five chlorides and bromides, the gap in r²SCAN with a U was up to 1.5 eV too narrow. We have tested no fluoride, whose gap may be several eV too narrow.", "r²SCAN+U can choose the wrong magnetic order, or give one to a crystal that really has none."], "caution": "Some of these results are doubtful; see the notes after them.", "values": {"anisotropy_constant_MJ_per_m3": 0.0077, "anisotropy_energy_meV_per_magnetic_atom": 0.0036, "easy_axis": "a", "hard_axis": "b", "direction_is_clear_of_the_known_error": false, "orbital_moments_μB": {"spins along a": {"V": -0.023}, "spins along c": {"V": -0.023}}}, "structure": {"cell": {"a": 5.884, "b": 5.942, "c": 8.478}, "sites": [["Li", "4c", 0.25, 0.25, 0.25], ["Li", "4e", 0, 0.25, 0.6325], ["V", "4a", 0, 0, 0], ["F", "8h", 0, 0.0152, 0.2422], ["F", "8i", 0.2474, 0.25, 0.0075]], "relaxed_in": "r²SCAN+U (U = 1 eV on V)", "starting_structure": "a calculated one from the Materials Project"}, "ground_state": {"method": "r²SCAN+U", "program": "dft", "energy_above_hull_meV_per_atom": 28, "magnetic_order": "antiferromagnetic"}, "notes_on_the_results": {"notes": ["In the calculated order, spins are opposed in all of the V–V pairs at 2.97 Å. The real crystal's pattern can be another.", "The easiest direction comes out as a. Spins along c cost 0.0036 meV per magnetic atom more, and along b, the hardest, 0.0337. The barrier between the first two is K = 0.0077 MJ/m³. K is less than semilocal functionals usually miss by in an insulator, so which direction is easier isn't settled.", "In meV per magnetic atom, the energy along c less that along a is made of +0.0030 from spin–orbit coupling in second variation and +0.0006 from the dipolar fields between the atoms (without a sample's shape). Half the change in each element's spin–orbit energy is Li +0.0000, V +0.0018, F +0.0011. That splits what two elements cause together equally between them, and would add up to the first part if second order were exact.", "Orbital moments are means over a site's atoms, projected on orthogonalised (Löwdin) atomic orbitals, in second variation, and positive where parallel to the atom's spin.", "The dipolar part is summed over the spin density of the run without spin–orbit coupling. It leaves out each atom's field on itself, taking an atom to be all the points that lie nearest to it. With touching spheres as the atoms, it would be +0.0012 meV per magnetic atom, in place of +0.0006.", "In its projected form, r²SCAN sees the spin density only along the direction that is being tested, so a tilt of the spins away from that direction has no exchange field. Symmetry lets the spins cant when they lie along some of these directions. The projected form leaves out the energy of that canting, which can exceed the whole anisotropy, and reverse its sign. Second variation in the multicollinear form, which includes canting but can also give an ion a false anisotropy, above all one of spin ½, would make the whole energy along c less that along a −0.0022 meV per magnetic atom, in place of +0.0036, and c the easiest direction.", "The finest k-mesh has 512 points, with a smearing of 0.05 eV. The directions are compared by their free energies at that smearing. The PAW data and the cutoff, of 627 eV, are the defaults of the DFT code.", "The remaining notes are on the crystal's structure and ground state.", "Another structure of this formula, one from the Materials Project in space group P4_122, lies 6 meV per atom below the crystal."]}, "run_times": {"this_property": ["r²SCAN single point (14 atoms, 4×4×4 k-mesh, spin-polarised): 12 s on 4 vCPUs (Intel Xeon).", "NumPy and SciPy, dipolar sum over the spin density: 9 s on 4 vCPUs (Intel Xeon).", "r²SCAN single point with force-theorem magnetic anisotropy, continued from the converged state, 2 runs (14 atoms, 4×4×4 k-mesh, 8×8×8 k-mesh for the non-self-consistent bands, spin-polarised): 78 s to 2.2 min each on 4 vCPUs (Intel Xeon).", "Together these used 15 vCPU-minutes."]}}